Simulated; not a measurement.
{"formula": "SrAg", "space_group": "Pnma", "property": "orbital make-up of the electronic states", "method": {"name": "r²SCAN, with Löwdin's projections of the states", "program": "our DFT code", "known_error": "In our tests on 61 crystals, our DFT code and VASP agreed within 0.05 eV on a centre and 1 point on a share nine times in ten, but another choice of orbitals often changes a share by 10 to 60% of itself, and typically moves a centre by 0.1 eV, or by 0.3 for an early metal's d and 0.7 for a metal's p."}, "notes": ["Our DFT code projects the states on free atoms' orbitals, made orthogonal by Löwdin's method, and our own script averages over energy, so counts and shares are approximate.", "A shell's centre is the mean energy of the middle 80% of its filled states, over all its element's atoms, and its marks are the means around their 10% and 90% points. Its count includes its share of the bonds, so a formally empty shell has one too.", "Energies are from the Fermi level, and states are counted down to −12 eV. A shell may have gaps between its marks, so its centre is a mean and needn't be a level. Weight in a distant band can pull a mark far out, and the centre too.", "Densities of states are of both spins, and are converged to about 5%, except beside narrow peaks and in dips. Those at the Fermi level are averaged over about 0.1 eV, so beside a steep edge they take in its tail.", "The empty d shell of Sr is projected on for the shares, and not for the counts.", "The d shell of Sr is wide enough to take in part of the neighbours' states, so its weight at the Fermi level can be too high."], "caution": "Some of these results are doubtful; see the notes after them.", "values": {"filled_shells": {"Ag 4d": {"electrons_per_atom": 9.9, "centre_eV": -5.01, "lower_mark_eV": -5.5, "upper_mark_eV": -4.5}}, "states_at_the_fermi_level_per_eV_per_atom": 0.52, "mean_states_per_eV_per_atom_in_ranges_from_the_fermi_level": {"−1.5 to 0 eV": 0.34, "−0.3 to 0 eV": 0.5, "0 to 0.3 eV": 0.56, "0 to 1.5 eV": 0.87}, "shares_at_the_fermi_level_percent": {"Sr 4d": 58, "Ag 4d": 2, "the rest": 40}, "states_at_the_fermi_level_per_eV_per_atom_of_its_element": {"Sr 4d": 0.6, "Ag 4d": 0.024}}, "structure": {"cell": {"a": 41.674, "b": 4.764, "c": 6.367}, "sites": [["Sr", "4c", 0.0359, 0.25, 0.1307], ["Sr", "4c", 0.136, 0.25, 0.3683], ["Sr", "4c", 0.236, 0.25, 0.6154], ["Sr", "4c", 0.3361, 0.25, 0.3779], ["Sr", "4c", 0.4362, 0.25, 0.1308], ["Ag", "4c", 0.0068, 0.25, 0.6192], ["Ag", "4c", 0.1068, 0.25, 0.8803], ["Ag", "4c", 0.2069, 0.25, 0.1262], ["Ag", "4c", 0.3067, 0.25, 0.8657], ["Ag", "4c", 0.407, 0.25, 0.6198]], "relaxed_in": "r²SCAN", "starting_structure": "a measured one from the Crystallography Open Database"}, "ground_state": {"method": "r²SCAN", "program": "our DFT code", "energy_above_hull_meV_per_atom": 0, "magnetic_order": "none"}, "notes_on_the_results": {"notes": ["Within 1.5 eV of the Fermi level the density of states, per eV and atom and averaged over about 0.1 eV, is highest (1.07) at +1.10 eV. Within 1.5 eV of the Fermi level it is lowest (0.12) at −1.30 eV.", "The rest of the states lies in shells that aren't named, such as most elements' outer s, or in no orbital, as between the atoms. At the Fermi level it is so large that the named shells are a poor description. Most metals' empty p shells aren't projected on, so their neighbours' counts and shares take in part of that weight."]}, "run_times": {"this_property": ["Our DFT code, r²SCAN single point with density of states, 2 runs (40 atoms, 144 k-points, 462-point k-mesh for the density of states): 9.9 to 12 min each on 16 vCPUs (AMD EPYC).", "Of these, the runs added for the analysis of the shells (methods run: r²SCAN) used 2.6 vCPU-hours.", "Of these, the runs added for the analysis of the Fermi level (methods run: r²SCAN) used 3.2 vCPU-hours.", "A calculation may also rest on runs that weren't added for it."]}}